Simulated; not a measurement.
{"material": "amorphous Nb₀.₉Si₀.₁O₂.₄₅ on monolayer MoSe₂", "family": "amorphous insulators on monolayer channels", "design": {"channel": "MoSe2", "host": "Nb", "guest": "Si", "share": 0.1, "nitrogen": 0}, "what": "one periodic stack of amorphous Nb₀.₉Si₀.₁O₂.₄₅ and monolayer MoSe₂, with two interfaces", "formula": "Mo12Nb30H8O85Se24Si3", "method": "A stack is periodic, with one perfect trigonal prismatic sheet of 12 formula units between the two faces of a film of the insulator. The film was melted and quenched alone by the learned potential PET-MAD, with every mass set to 25 u, and four hydrogens on each face, which extra anions balance (two H₂O in an oxide). Restraints kept it within 21 Å, the anions apart, and each hydrogen on an anion near its face. That potential, with D3's dispersion, laid the sheet on the film and set the stack's height. Then r²SCAN+rVV10 relaxed its atoms for up to about eight steps at Γ, and r²SCAN at one other k-point lined up the sheet and the film's middle by the potentials at their atoms. The insulator's edges are medians over 6 cells of the glass alone, which PET-MAD quenched and r²SCAN relaxed. They are from PBE0 with 1/ε∞ of exact exchange, in one snapshot of PET-MAD's zero-point and 300 K vibrations. The sheet is cut from the 2H crystal, as r²SCAN+rVV10 relaxes that. Its edges are the free sheet's in HSE06, each moved as spin–orbit coupling moves r²SCAN's. The code is our DFT code, but for the crystal, the spin–orbit shifts and the glass's ε∞, which are VASP's.", "check_against_measurements": {"summary": "This method failed its check, against 20 barriers for holes by photoemission on MoS₂ and WS₂ of one or more layers. A change of insulator was 1.31 eV off (root mean square), where 0.5 was allowed and predicting no change gives 1.28. The values were 1.0 eV off, and the worst, one each of TiO₂ and ZnO, 2.5 eV. Three changes of channel on silica were 0.95 eV off, against 0.57. Six conduction edges by internal photoemission were from 0.4 eV too low to 1.4 eV too high. These figures are from before hydrogen was tethered to the anions in the melt. The channel's gap, which the barrier for electrons subtracts, is unchecked, as are the density, the permittivity and the bonds.", "properties": {}}, "caveats": ["The barriers rest on the dipoles of the film's faces, which the potential and the assumed amount of hydrogen set, and the standard errors leave that out. The potential feels no long-range field, and nothing keeps a film unpolarised. So a stack's barriers are for the film's middle, between faces whose own can differ by 2 eV. An insulator that is grown on a sheet may meet it quite differently, and its screening of the sheet's gap isn't included.", "A stack has a gap if r²SCAN gives it over 0.3 eV at its one k-point. The others are averaged in, and the mean is unsound if they are the majority.", "By our own rule, a cell is partly crystallised if its cations' strongest Bragg peak is over half a perfect crystal's. Glassy ones have 0.15 to 0.4 of it, and some lie between.", "The hybrid's gaps of these glasses can miss those of real films by about 2 eV either way. Silica's is 9.9 eV against a measured 8.9 (Afanas'ev and Stesmans, 2000).", "The quick quench leaves defects in some films, such as molecules of water, or silicon with under four anions."], "this_stack": {"electron_barrier_ev": -0.228, "hole_barrier_ev": 3.649, "r2scan_gap_at_one_k_point_ev": 1.055}, "mean_of_all_stacks": {"electron_barrier_ev": -0.085, "hole_barrier_ev": 3.506, "percent_with_a_gap": 100.0}, "partly_crystallised": false, "strongest_bragg_peak_of_the_cations": 0.234, "closest_pair_across_without_hydrogen": {"atoms": "Se–O", "angstrom": 3.0}, "hydrogens_on_no_anion": 0, "oxygens_with_two_or_more_hydrogens": 2, "silicons_with_under_four_anions": 0, "quench_ps": 14.4, "structure_from_learned_potential": {"lattice_angstrom": [[11.46, 0.0, 0.0], [-5.73, 9.924, 0.0], [0.0, 0.0, 27.688]], "sites_fractional": [["Mo", 0.1751, 0.6627, 0.0531], ["Se", 0.8428, 0.3304, 0.9924], ["Se", 0.8402, 0.3273, 0.1124], ["Mo", 0.3413, 0.9951, 0.052], ["Se", 0.008, 0.6612, 0.9931], ["Se", 0.0081, 0.6627, 0.1126], ["Mo", 0.175, 0.1615, 0.0526], ["Se", 0.8413, 0.8271, 0.9927], ["Se", 0.843, 0.8305, 0.1123], ["Mo", 0.3418, 0.4948, 0.0536], ["Se", 0.0096, 0.1635, 0.9925], ["Se", 0.0076, 0.1611, 0.1122], ["Mo", 0.5082, 0.8294, 0.0523], ["Se", 0.1759, 0.4956, 0.9944], ["Se", 0.1745, 0.4954, 0.1129], ["Mo", 0.509, 0.3288, 0.0532], ["Se", 0.1744, 0.9952, 0.9925], ["Se", 0.1754, 0.9951, 0.112], ["Mo", 0.6756, 0.6626, 0.0535], ["Se", 0.3428, 0.3287, 0.9937], ["Se", 0.3416, 0.3276, 0.113], ["Mo", 0.8427, 0.9953, 0.0517], ["Se", 0.508, 0.6614, 0.9939], ["Se", 0.5084, 0.6636, 0.113], ["Mo", 0.6755, 0.1621, 0.0518], ["Se", 0.3406, 0.828, 0.9925], ["Se", 0.3427, 0.8304, 0.1123], ["Mo", 0.8415, 0.4955, 0.053], ["Se", 0.5086, 0.1633, 0.9924], ["Se", 0.5084, 0.1601, 0.1114], ["Mo", 0.0085, 0.8288, 0.0525], ["Se", 0.6753, 0.4969, 0.9941], ["Se", 0.675, 0.4954, 0.1133], ["Mo", 0.008, 0.3284, 0.0529], ["Se", 0.6751, 0.9951, 0.9921], ["Se", 0.6767, 0.9956, 0.1107], ["O", 0.7228, 0.3051, 0.2958], ["O", 0.5129, 0.8376, 0.6664], ["O", 0.2043, 0.9409, 0.7304], ["Nb", 0.7637, 0.5894, 0.6859], ["O", 0.8586, 0.2966, 0.7277], ["Nb", 0.5988, 0.6518, 0.6094], ["Nb", 0.961, 0.9178, 0.399], ["O", 0.0687, 0.0446, 0.6236], ["O", 0.2168, 0.501, 0.3873], ["Nb", 0.3329, 0.7125, 0.6449], ["O", 0.5105, 0.5137, 0.557], ["O", 0.8839, 0.5642, 0.4663], ["O", 0.0566, 0.3197, 0.458], ["Si", 0.4026, 0.7074, 0.4794], ["O", 0.1991, 0.9726, 0.5434], ["Si", 0.8919, 0.1181, 0.3358], ["O", 0.5259, 0.4052, 0.8165], ["O", 0.6488, 0.6906, 0.6802], ["O", 0.9109, 0.9904, 0.3446], ["O", 0.8072, 0.9216, 0.4311], ["Nb", 0.2148, 0.0737, 0.7847], ["O", 0.9248, 0.829, 0.5731], ["O", 0.7922, 0.1153, 0.4815], ["Nb", 0.3338, 0.3724, 0.5645], ["O", 0.8249, 0.9728, 0.6732], ["O", 0.1513, 0.5456, 0.6178], ["O", 0.126, 0.5348, 0.8866], ["Nb", 0.6367, 0.189, 0.3669], ["O", 0.9185, 0.7765, 0.7104], ["O", 0.5791, 0.8146, 0.2851], ["Nb", 0.5328, 0.3465, 0.7502], ["O", 0.0445, 0.1143, 0.5143], ["O", 0.9582, 0.139, 0.7731], ["Nb", 0.8966, 0.4538, 0.7584], ["O", 0.5809, 0.0823, 0.4209], ["O", 0.7267, 0.586, 0.7564], ["Nb", 0.1685, 0.0641, 0.4925], ["O", 0.8071, 0.6794, 0.8434], ["O", 0.2377, 0.3872, 0.8991], ["Nb", 0.3486, 0.398, 0.8532], ["Nb", 0.2166, 0.6635, 0.3817], ["Nb", 0.674, 0.9716, 0.4342], ["O", 0.6431, 0.4017, 0.6916], ["O", 0.6455, 0.5153, 0.4119], ["Nb", 0.9469, 0.2135, 0.5179], ["Nb", 0.2342, 0.3169, 0.6907], ["O", 0.0328, 0.2552, 0.3477], ["O", 0.0822, 0.7833, 0.6427], ["O", 0.2842, 0.9871, 0.8276], ["O", 0.0654, 0.6644, 0.5463], ["O", 0.0318, 0.6048, 0.3778], ["O", 0.4153, 0.1697, 0.7578], ["Nb", 0.0762, 0.8151, 0.5779], ["O", 0.3067, 0.3113, 0.6292], ["Nb", 0.304, 0.0305, 0.3849], ["O", 0.1857, 0.388, 0.5483], ["O", 0.0466, 0.2457, 0.6786], ["Nb", 0.8877, 0.1446, 0.7198], ["O", 0.7083, 0.3625, 0.7848], ["O", 0.9003, 0.5012, 0.8323], ["O", 0.4135, 0.6057, 0.6205], ["O", 0.8385, 0.1098, 0.2805], ["O", 0.4659, 0.1816, 0.3585], ["Nb", 0.8644, 0.7728, 0.7828], ["Nb", 0.4908, 0.5213, 0.4062], ["O", 0.7768, 0.1142, 0.3723], ["O", 0.5162, 0.514, 0.8891], ["O", 0.5075, 0.6122, 0.3479], ["O", 0.2576, 0.2149, 0.8301], ["Nb", 0.1324, 0.5388, 0.5541], ["O", 0.264, 0.7202, 0.8079], ["O", 0.885, 0.1155, 0.5777], ["O", 0.7606, 0.3648, 0.3877], ["Nb", 0.1411, 0.3049, 0.4047], ["O", 0.6963, 0.4063, 0.8981], ["O", 0.749, 0.8334, 0.7687], ["O", 0.3103, 0.0794, 0.4486], ["Nb", 0.8481, 0.5563, 0.4069], ["O", 0.882, 0.7362, 0.3842], ["O", 0.7279, 0.5883, 0.619], ["O", 0.4543, 0.6062, 0.4574], ["Nb", 0.2886, 0.6068, 0.7625], ["Nb", 0.7127, 0.482, 0.843], ["O", 0.0188, 0.6946, 0.7759], ["O", 0.1144, 0.7781, 0.8762], ["O", 0.5549, 0.2403, 0.2253], ["O", 0.137, 0.9819, 0.3607], ["O", 0.0386, 0.9043, 0.4594], ["O", 0.0744, 0.4971, 0.7776], ["O", 0.5647, 0.0549, 0.312], ["O", 0.1044, 0.1321, 0.4222], ["Nb", 0.0962, 0.7719, 0.7129], ["O", 0.3382, 0.3537, 0.4031], ["Si", 0.4997, 0.7487, 0.3354], ["O", 0.3166, 0.498, 0.8068], ["Nb", 0.8996, 0.976, 0.61], ["Nb", 0.0933, 0.631, 0.8405], ["O", 0.3156, 0.6462, 0.5277], ["O", 0.2916, 0.711, 0.4439], ["O", 0.9148, 0.551, 0.6991], ["Nb", 0.6328, 0.8456, 0.7157], ["O", 0.57, 0.847, 0.3815], ["O", 0.6894, 0.0187, 0.734], ["O", 0.0319, 0.9391, 0.7969], ["O", 0.9637, 0.3814, 0.5382], ["O", 0.3121, 0.8131, 0.6028], ["O", 0.4718, 0.7284, 0.7524], ["O", 0.6002, 0.0285, 0.2115], ["O", 0.3157, 0.2454, 0.5205], ["O", 0.2513, 0.4885, 0.7074], ["O", 0.2327, 0.7099, 0.7054], ["O", 0.4155, 0.3971, 0.7238], ["O", 0.294, 0.869, 0.3786], ["O", 0.1922, 0.1696, 0.7305], ["O", 0.5409, 0.8536, 0.4799], ["Nb", 0.648, 0.0009, 0.2684], ["O", 0.3432, 0.708, 0.3285], ["O", 0.6951, 0.8184, 0.5864], ["H", 0.4649, 0.2045, 0.2376], ["H", 0.7918, 0.3983, 0.2954], ["H", 0.6594, 0.2861, 0.2677], ["H", 0.5591, 0.1613, 0.2137], ["H", 0.3552, 0.97, 0.8182], ["H", 0.5133, 0.5547, 0.9193], ["H", 0.1757, 0.8689, 0.8618], ["H", 0.1602, 0.4714, 0.8926]]}, "structure_after_r2scan": {"lattice_angstrom": [[11.46, 0.0, 0.0], [-5.73, 9.924, 0.0], [0.0, 0.0, 27.688]], "sites_fractional": [["Mo", 0.216, 0.6672, 0.0525], ["Se", 0.8828, 0.334, 0.9916], ["Se", 0.8817, 0.3321, 0.1119], ["Mo", 0.3821, 0.9995, 0.0513], ["Se", 0.0494, 0.6658, 0.9921], ["Se", 0.0489, 0.667, 0.1122], ["Mo", 0.2159, 0.1665, 0.0513], ["Se", 0.8825, 0.8322, 0.9912], ["Se", 0.8829, 0.8343, 0.1116], ["Mo", 0.3823, 0.4992, 0.0522], ["Se", 0.0497, 0.1676, 0.9912], ["Se", 0.0489, 0.1658, 0.1113], ["Mo", 0.549, 0.8334, 0.0514], ["Se", 0.2162, 0.5014, 0.993], ["Se", 0.2155, 0.4994, 0.1123], ["Mo", 0.5496, 0.3333, 0.0517], ["Se", 0.2152, 0.9993, 0.9913], ["Se", 0.2159, 0.9999, 0.1113], ["Mo", 0.7163, 0.6672, 0.052], ["Se", 0.3836, 0.3334, 0.9918], ["Se", 0.3825, 0.3321, 0.1118], ["Mo", 0.883, 0.9997, 0.0509], ["Se", 0.5488, 0.6655, 0.9919], ["Se", 0.5492, 0.6673, 0.1118], ["Mo", 0.716, 0.1662, 0.0513], ["Se", 0.3814, 0.8324, 0.9915], ["Se", 0.3837, 0.8346, 0.1119], ["Mo", 0.8827, 0.4998, 0.0521], ["Se", 0.5491, 0.1667, 0.9913], ["Se", 0.5488, 0.1654, 0.1109], ["Mo", 0.0488, 0.8329, 0.0516], ["Se", 0.717, 0.5012, 0.9922], ["Se", 0.7158, 0.5002, 0.112], ["Mo", 0.0489, 0.3332, 0.0519], ["Se", 0.7158, 0.9997, 0.991], ["Se", 0.717, 0.9995, 0.1108], ["O", 0.7271, 0.3261, 0.2992], ["O", 0.5087, 0.7732, 0.6594], ["O", 0.1757, 0.9276, 0.7271], ["Nb", 0.7567, 0.5783, 0.6809], ["O", 0.8295, 0.2857, 0.7276], ["Nb", 0.5712, 0.6501, 0.6179], ["Nb", 0.9627, 0.9318, 0.4032], ["O", 0.0315, 0.9909, 0.6219], ["O", 0.2227, 0.5173, 0.3932], ["Nb", 0.3084, 0.6849, 0.6495], ["O", 0.5057, 0.5123, 0.5661], ["O", 0.8911, 0.5808, 0.4686], ["O", 0.047, 0.3282, 0.4588], ["Si", 0.4014, 0.7232, 0.4831], ["O", 0.1872, 0.9962, 0.5457], ["Si", 0.8958, 0.1338, 0.3389], ["O", 0.4956, 0.3936, 0.8048], ["O", 0.624, 0.6509, 0.6872], ["O", 0.9181, 0.0085, 0.3481], ["O", 0.8078, 0.9403, 0.4335], ["Nb", 0.1939, 0.059, 0.7829], ["O", 0.8917, 0.83, 0.5602], ["O", 0.7894, 0.1325, 0.4846], ["Nb", 0.3177, 0.3897, 0.5683], ["O", 0.7961, 0.9547, 0.6709], ["O", 0.1307, 0.5524, 0.6173], ["O", 0.0919, 0.511, 0.8866], ["Nb", 0.6411, 0.2052, 0.3677], ["O", 0.8963, 0.7618, 0.709], ["O", 0.5821, 0.8261, 0.289], ["Nb", 0.509, 0.3232, 0.7432], ["O", 0.0397, 0.1334, 0.5157], ["O", 0.9184, 0.1154, 0.7704], ["Nb", 0.856, 0.4445, 0.7576], ["O", 0.5801, 0.0954, 0.4219], ["O", 0.7423, 0.5567, 0.7579], ["Nb", 0.1715, 0.0951, 0.4929], ["O", 0.7847, 0.6621, 0.8432], ["O", 0.2363, 0.3826, 0.8989], ["Nb", 0.3308, 0.3818, 0.85], ["Nb", 0.2202, 0.6811, 0.3845], ["Nb", 0.672, 0.9865, 0.4368], ["O", 0.6348, 0.3898, 0.688], ["O", 0.6481, 0.5315, 0.417], ["Nb", 0.9436, 0.2327, 0.5206], ["Nb", 0.2048, 0.3006, 0.6885], ["O", 0.0375, 0.2719, 0.3501], ["O", 0.0584, 0.7735, 0.6394], ["O", 0.2629, 0.9684, 0.8241], ["O", 0.0737, 0.6996, 0.5483], ["O", 0.0355, 0.6202, 0.3802], ["O", 0.3894, 0.1479, 0.7523], ["Nb", 0.0498, 0.8436, 0.5778], ["O", 0.2592, 0.2829, 0.6246], ["Nb", 0.3112, 0.0458, 0.3882], ["O", 0.1688, 0.4014, 0.5477], ["O", 0.0142, 0.2184, 0.678], ["Nb", 0.8511, 0.1301, 0.7178], ["O", 0.6697, 0.3288, 0.7847], ["O", 0.8664, 0.4845, 0.8304], ["O", 0.3669, 0.5604, 0.6176], ["O", 0.8423, 0.1254, 0.2837], ["O", 0.4712, 0.1976, 0.3605], ["Nb", 0.8563, 0.7521, 0.7854], ["Nb", 0.4922, 0.5359, 0.4114], ["O", 0.7815, 0.1307, 0.3757], ["O", 0.5159, 0.5032, 0.878], ["O", 0.5115, 0.6268, 0.3531], ["O", 0.2409, 0.1971, 0.8304], ["Nb", 0.1197, 0.5619, 0.5528], ["O", 0.2386, 0.6975, 0.8112], ["O", 0.8774, 0.1203, 0.5797], ["O", 0.7634, 0.3804, 0.3903], ["Nb", 0.1432, 0.3239, 0.407], ["O", 0.6478, 0.363, 0.8909], ["O", 0.7252, 0.7988, 0.7673], ["O", 0.3122, 0.09, 0.4517], ["Nb", 0.8503, 0.5711, 0.4096], ["O", 0.8836, 0.751, 0.3873], ["O", 0.725, 0.6048, 0.6177], ["O", 0.4523, 0.6204, 0.4625], ["Nb", 0.2481, 0.5832, 0.7639], ["Nb", 0.671, 0.4575, 0.8405], ["O", 0.9998, 0.6859, 0.7747], ["O", 0.0843, 0.76, 0.8726], ["O", 0.5781, 0.2565, 0.225], ["O", 0.1437, 0.0, 0.3664], ["O", 0.0371, 0.9218, 0.4628], ["O", 0.0431, 0.4857, 0.7766], ["O", 0.5748, 0.074, 0.3128], ["O", 0.1123, 0.152, 0.4266], ["Nb", 0.0732, 0.7587, 0.7074], ["O", 0.3413, 0.3687, 0.4061], ["Si", 0.5013, 0.7608, 0.3387], ["O", 0.2824, 0.4687, 0.8026], ["Nb", 0.8649, 0.9633, 0.6075], ["Nb", 0.0602, 0.6079, 0.8405], ["O", 0.3109, 0.663, 0.5311], ["O", 0.291, 0.7277, 0.4473], ["O", 0.9079, 0.5433, 0.6949], ["Nb", 0.6081, 0.813, 0.7212], ["O", 0.5672, 0.8615, 0.3848], ["O", 0.6536, 0.9879, 0.732], ["O", 0.012, 0.9255, 0.7977], ["O", 0.9535, 0.4018, 0.5374], ["O", 0.3207, 0.8146, 0.6153], ["O", 0.4376, 0.709, 0.7511], ["O", 0.6118, 0.0349, 0.212], ["O", 0.3082, 0.2743, 0.5181], ["O", 0.2215, 0.4706, 0.7051], ["O", 0.2117, 0.6957, 0.7081], ["O", 0.3941, 0.3728, 0.7127], ["O", 0.2994, 0.8828, 0.3794], ["O", 0.1671, 0.1619, 0.7332], ["O", 0.5401, 0.8694, 0.4833], ["Nb", 0.6536, 0.0113, 0.2699], ["O", 0.3435, 0.7161, 0.3314], ["O", 0.6749, 0.811, 0.5885], ["H", 0.4859, 0.2373, 0.2256], ["H", 0.7958, 0.4194, 0.2985], ["H", 0.6675, 0.3038, 0.2696], ["H", 0.5771, 0.1764, 0.2123], ["H", 0.3364, 0.9528, 0.8174], ["H", 0.5298, 0.5452, 0.9096], ["H", 0.15, 0.8505, 0.8589], ["H", 0.1361, 0.4603, 0.8968]]}, "definitions": "The barrier for holes is the channel's valence edge less the insulator's, and that for electrons is the insulator's conduction edge less the channel's. By our own rule, the glass's valence edge passes over one filled level for every 20 anions, which in oxides usually puts it 0.2 to 0.7 eV under the highest, and with nitrogen can put it further. Its conduction edge passes over up to as many empty levels that are spread over fewer than ten atoms.", "run_times": ["r²SCAN and HSE06 on the channel in our DFT code, 2 runs (3 to 12 atoms): 10 to 58 s each on 16 vCPUs (AMD EPYC).", "melt, quench and vibrations of the glass with PET-MAD, 6 runs (100 atoms): 766 to 1,734 s each on 4 vCPUs (AMD EPYC, Intel Xeon).", "r²SCAN relaxation of the glass in our DFT code, 6 runs (100 atoms): 225 to 1,044 s each on 16 vCPUs (AMD EPYC, Intel Xeon).", "levels of the glass in our DFT code, once with HSE06 and twice with dielectric-dependent PBE0, 6 runs (100 atoms): 267 to 774 s each on 16 vCPUs (AMD EPYC, Intel Xeon).", "melt and quench of the film with PET-MAD, 16 runs (126 atoms): 2,004 to 3,536 s each on 4 vCPUs (AMD EPYC).", "relaxation of the sheet on the film with PET-MAD and D3, 16 runs (162 atoms): 391 to 1,200 s each on 4 vCPUs (AMD EPYC).", "r²SCAN+rVV10 relaxation of the stack in our DFT code, 16 runs (162 atoms): 89 to 270 s each on 16 vCPUs (AMD EPYC, Intel Xeon)."]}